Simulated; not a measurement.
{"formula": "La2Ir4CuP3", "space_group": "P-4m2", "property": "Mössbauer parameters", "of": {"nucleus": "193Ir"}, "method": {"name": "r²SCAN", "program": "dft", "known_error": "These runs use's own PAW data, which differ from the ground state's."}, "notes": ["Spin–orbit coupling is left out, which can move the gradients at and beside Ir. In our tests it moved some heavy elements' by next to nothing, and Bi's in Bi₂Se₃ by over half."], "structure": {"cell": {"a": 4.143, "c": 9.888}, "sites": [["La", "2g", 0, 0.5, 0.2587], ["Ir", "1a", 0, 0, 0], ["Ir", "1b", 0.5, 0.5, 0], ["Ir", "2g", 0, 0.5, 0.6309], ["Cu", "1c", 0.5, 0.5, 0.5], ["P", "1d", 0, 0, 0.5], ["P", "2g", 0, 0.5, 0.8642]], "relaxed_in": "r²SCAN", "starting_structure": "a calculated one from the Alexandria database"}, "values": {"sites": {"Ir1": {"isomer_shift_mm_per_s": -0.9, "quadrupole_splitting_mm_per_s": -2.17, "Vzz_1e21_V_per_m2": -14.1, "asymmetry": 0, "Vzz_axis": "along c"}, "Ir2": {"isomer_shift_mm_per_s": -0.93, "quadrupole_splitting_mm_per_s": -1.73, "Vzz_1e21_V_per_m2": -11.2, "asymmetry": 0, "Vzz_axis": "along c"}, "Ir3": {"isomer_shift_mm_per_s": 0.7, "quadrupole_splitting_mm_per_s": 4.08, "Vzz_1e21_V_per_m2": 26.0, "asymmetry": 0.33, "Vzz_axis": "at right angles to c"}}, "mean_isomer_shift_mm_per_s": -0.11}, "ground_state": {"method": "r²SCAN", "program": "dft", "energy_above_hull_meV_per_atom": 49, "magnetic_order": "none"}, "notes_on_the_results": {"notes": ["The parameters are for atoms at rest. Velocities are for the γ ray of 73 keV. The splitting has the sign of eQVzz, for the ground level's tabulated quadrupole moment Q of +751 mb (Stone, IAEA, INDC(NDS)-0833, 2021). A site's number counts its element's sites in the structure's order.", "By Löwdin's projections in the DFT code, Ir1's d orbitals hold 8.04 electrons, and dxy + dx²−y² − (dxz + dyz)/2 − dz² is −0.23, with z along the axis of Vzz; Ir2's d orbitals hold 8.03 electrons, and dxy + dx²−y² − (dxz + dyz)/2 − dz² is −0.16, with z along the axis of Vzz; Ir3's d orbitals hold 8.14 electrons, and dxy + dx²−y² − (dxz + dyz)/2 − dz² is −0.13, with z along the axis of Vzz. These counts move charge from anions to cations, so they compare only between sites with like neighbours, and to about 0.03 electron. A positive imbalance makes Vzz more positive, but uneven p orbitals, which aren't counted, often outweigh it.", "The isomer shift is against Ir metal, from the density at the nucleus by a straight line that is fitted to the measured shifts of 7 sites. So few sites make the known error itself unsure, and five of them are complex ions, which we calculated in salts of our own choice."]}, "run_times": {"this_property": ["r²SCAN single point with electric field gradients (10 atoms, 2,352 k-points): 3.6 min on 4 vCPUs (Intel Xeon).", "r²SCAN single point with electric field gradients on a coarser k-mesh as a check (10 atoms, 1,152 k-points): 88 s on 4 vCPUs (Intel Xeon).", "r²SCAN single point (10 atoms, 576 k-points): 49 s on 4 vCPUs (AMD EPYC).", "Together these used 24 vCPU-minutes."]}}